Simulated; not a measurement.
{"formula": "Ba2Pd2Zn15", "space_group": "R-3m", "property": "electric field gradients and quadrupole couplings", "method": {"name": "r²SCAN", "program": "our DFT code", "known_error": "In our tests on 74 crystals, 83 quadrupole couplings of various elements lay typically 10% from the measured ones, and within 25% four times in five, though small ones can be far off."}, "notes": ["The gradients are for atoms at rest. Vzz is the tensor's principal value of largest size. A coupling is the size of eQVzz/h, for the isotope's tabulated quadrupole moment Q (Stone, IAEA, INDC(NDS)-0833, 2021). A site's number counts its element's sites in the structure's order.", "The gradient at Pd is what is left of large parts that cancel. In our repeats of gradients over 0.3 × 10²¹ V/m² that passed our other checks, our DFT code's and VASP's sizes differed by over a quarter at 3 of 36 sites of Pd and 12 of 55 of Pt."], "caution": "Some of these results are doubtful; see the notes after them.", "structure": {"cell": {"a": 9.258, "c": 13.383}, "sites": [["Ba", "6c", 0, 0, 0.3454], ["Pd", "6c", 0, 0, 0.1071], ["Zn", "9d", 0.5, 0, 0.5], ["Zn", "18f", 0.2749, 0, 0], ["Zn", "18h", 0.1617, 0.8383, 0.1748]], "relaxed_in": "r²SCAN", "starting_structure": "a calculated one from the Alexandria database"}, "values": {"sites": {"Ba": {"Vzz_1e21_V_per_m2": 1.96, "asymmetry": 0.0, "isotope": "137Ba", "quadrupole_coupling_size_MHz": 11.2, "highest_NQR_line_MHz": 5.59}, "Pd": {"Vzz_1e21_V_per_m2": 1.45, "asymmetry": 0.0, "isotope": "105Pd", "quadrupole_coupling_size_MHz": 23.1, "highest_NQR_line_MHz": 6.93}, "Zn1": {"Vzz_1e21_V_per_m2": 2.88, "asymmetry": 0.51, "Vzz_axis": "at right angles to c", "isotope": "67Zn", "quadrupole_coupling_size_MHz": 8.51, "highest_NQR_line_MHz": 2.44}, "Zn2": {"Vzz_1e21_V_per_m2": -2.19, "asymmetry": 0.79, "Vzz_axis": "at 35° to its shortest bond (to Zn)", "isotope": "67Zn", "quadrupole_coupling_size_MHz": 6.46, "highest_NQR_line_MHz": 1.77}, "Zn3": {"Vzz_1e21_V_per_m2": 1.55, "asymmetry": 0.5, "Vzz_axis": "at 82° to its shortest bond (to Zn)", "isotope": "67Zn", "quadrupole_coupling_size_MHz": 4.57, "highest_NQR_line_MHz": 1.31}}}, "ground_state": {"method": "r²SCAN", "program": "our DFT code", "energy_above_hull_meV_per_atom": 71, "magnetic_order": "none"}, "notes_on_the_results": {"notes": ["At Ba and Pd, a coarser mesh of k-points may change the gradient by up to a quarter, or by 0.04 × 10²¹ V/m² where it is small."]}, "run_times": {"this_property": ["Our DFT code, r²SCAN single point with electric field gradients, 2 runs (19 atoms): 20 s (7×7×7 k-mesh) and 43 s (9×9×9 k-mesh) on 16 vCPUs (Intel Xeon)."]}}